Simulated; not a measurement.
{"formula": "Ca3Al2N4", "space_group": "C2/c", "property": "spin–orbit splittings at the band edges", "method": {"name": "r²SCAN with spin–orbit coupling", "program": "dft", "known_error": "In our tests on 11 semiconductors with no atom heavier than tellurium, r²SCAN's split-off energies were typically 5% under the measured ones (in Carrier and Wei, arXiv:cond-mat/0403409), while its gaps are usually too narrow, and its spin splittings have had only one test against measurement (Sakano et al., arXiv:1205.3005)."}, "notes": ["The bands, and so the gap, were made self-consistent with spin–orbit coupling, with no atom moved.", "The crystal has an inversion, which with time reversal keeps every level twofold, so no band's spins are split.", "The remaining notes are on the crystal's structure and ground state.", "The gap in r²SCAN is typically 20 to 30% too narrow, by our tests."], "values": {"r²SCAN_gap_without_the_coupling_eV": 2.95, "r²SCAN_gap_with_the_coupling_eV": 2.95, "valence_top_at": "Γ", "conduction_bottom_at": "Γ", "valence_spin_splitting_meV": 0, "valence_spin_splitting_coefficient_α_eV_Å": 0, "conduction_spin_splitting_meV": 0, "conduction_spin_splitting_coefficient_α_eV_Å": 0}, "structure": {"cell": {"a": 10.553, "b": 8.231, "c": 5.494, "beta": 92.14}, "sites": [["Ca", "4e", 0, 0.1012, 0.25], ["Ca", "8f", 0.1156, 0.3619, 0.5458], ["Al", "8f", 0.2048, 0.1187, 0.912], ["N", "8f", 0.1221, 0.319, 0.0194], ["N", "8f", 0.1632, 0.0734, 0.5816]], "relaxed_in": "r²SCAN", "starting_structure": "a measured one from the Crystallography Open Database"}, "ground_state": {"method": "r²SCAN", "program": "dft", "energy_above_hull_meV_per_atom": 0, "magnetic_order": "none"}, "notes_on_the_results": {"notes": ["Without the coupling, neither edge is a threefold level that lies clear of the other bands, so no split-off energy is given."]}, "run_times": {"this_property": ["r²SCAN+SOC single point with band energies (18 atoms, 48 k-points, with a search for the band edges): 2.8 min on 16 vCPUs (AMD EPYC)."]}}